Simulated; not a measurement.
{"formula": "Ba2YTaO6", "space_group": "Fm-3m", "property": "point defect", "of": {"defect": "N on O's site"}, "method": {"name": "HSE06 supercell at one k-point, with the atoms held where r²SCAN left them after a search in PBEsol, and corrected for its size", "program": "VASP 6.6.1, with our DFT code for the band gap and the permittivities, and pydefect 0.10.1 for the correction"}, "notes": ["Only the nearest neighbours are listed, so longer bonds may be left out.", "In such a compound of Ta, HSE06's gap may be too wide as well as too narrow, and the levels' depths err with it.", "The remaining notes are on the crystal's structure and ground state.", "In a wide-gap oxide of Ti, V, Nb, Ta, Mo or W, the gap in r²SCAN is typically 0 to 15% below the measured edge of absorption, by our tests."], "caution": "Some of these results are doubtful; see the notes after them.", "values": {"host_band_gap_eV": 4.96, "stable_charges": null, "transition_levels": [{"charges": "+3/+2", "above_valence_band_eV": 0.83, "below_conduction_band_eV": 4.13}, {"charges": "+2/0", "above_valence_band_eV": null, "below_conduction_band_eV": null}, {"charges": "0/-1", "above_valence_band_eV": 1.84, "below_conduction_band_eV": 3.12}]}, "structure": {"cell": {"a": 8.458}, "sites": [["Ba", "8c", 0.25, 0.25, 0.25], ["Y", "4a", 0, 0, 0], ["Ta", "4b", 0.5, 0.5, 0.5], ["O", "24e", 0.2643, 0, 0]], "relaxed_in": "r²SCAN", "starting_structure": "a calculated one from the Materials Project"}, "ground_state": {"method": "r²SCAN", "program": "our DFT code", "energy_above_hull_meV_per_atom": 0, "magnetic_order": "none"}, "notes_on_the_results": {"notes": ["The perfect crystal gains by a distortion that a defect or a carrier set off in another calculation, so it is probably unstable at 0 K, and these numbers are for the undistorted form.", "Charges from +3 to −1 were calculated, in a supercell of 60 atoms whose images lie 10.4 Å apart. There, at one mean-value k-point, away from Γ, VASP relaxed 17 defect structures with PBEsol, and then, with r²SCAN, the best at each charge that the defect held. A relaxation stops, often at its first step in the second functional, once it is predicted to gain under 4 meV more in the first or 8 meV in the second, and that gain is counted. One that runs out of steps may have up to 50 meV left. The size correction (after Kumagai and Oba) uses a static permittivity of 44.", "VASP then ran HSE06 on five of the defect's structures and on the perfect cell, with the atoms held. Those are the states that were stable in r²SCAN or might become so, and the hybrid hasn't tested any other charge. The valence-band top is the perfect cell's highest level, moved by r²SCAN's step from its k-point to the true top, and the gap of 5.0 eV is HSE06's by our DFT code. These values leave out spin–orbit coupling, which narrows the ground state's gap by 0.07 eV.", "At a charge of +1 it was run only without spin, between two states that have spin. So a lower state there may have been missed, and the level that skips it isn't settled.", "As the Fermi level rises through the gap, the defect's charge seems to go from +3 to +2, then 0, then −1. (+3/+2) lies 0.83 eV above the valence-band top and 4.13 eV below the conduction-band bottom. (+2/0) isn't settled, and came out 1.65 eV above the valence-band top and 3.31 eV below the conduction-band bottom. It takes more than one electron at once, but there the charge +1 lies 0.02 eV higher, so near that a negative U isn't shown. (0/−1) lies 1.84 eV above the valence-band top and 3.12 eV below the conduction-band bottom.", "Counting from the valence-band top, the study from r²SCAN's energies, in the same gap, has (+3/+2) at 0.66 eV; (+2/0) at 1.54 eV; (0/−1) at 1.89 eV.", "At a charge of −1, it has 1 Ta at 1.90 Å and 1 Y at 2.26 Å, where O had 1 Ta at 1.99 Å and 1 Y at 2.24 Å. At a charge of 0, with one unpaired electron and 71% of the atoms' spin on one N, it has 1 Ta at 2.05 Å, 1 Y at 2.32 Å and 2 Ba at 2.91 Å, where O had 1 Ta at 1.99 Å, 1 Y at 2.24 Å and 2 Ba at 2.99 Å. At a charge of +2, with one unpaired electron and 63% of the atoms' spin on one N, it has 1 O at 1.39 Å and 1 Ta at 2.11 Å, where O had 1 Ta at 1.99 Å and 1 Y at 2.24 Å (of which 1 Y is now 2.58 Å away), and lies 0.7 Å off the site, and one O atom has moved 0.9 Å towards the defect's site. At a charge of +3, it has 2 O at 1.47 to 1.50 Å and 1 Ta at 2.04 Å, where O had 1 Ta at 1.99 Å and 1 Y at 2.24 Å (of which 1 Y is now 2.82 Å away), and lies 1.0 Å off the site, and 2 O atoms have moved 0.7 Å towards the defect's site.", "Another form of this crystal is 1 meV per atom lower, so this one may be unstable to a distortion that this supercell can't hold."], "on_the_method": {"known_error": "Only two deep acceptors' levels were checked, which were 0.06 and 0.13 eV deeper than measured."}}, "run_times": {"this_property": ["Our DFT code, HSE06 single point (10 atoms, 4×4×4 k-mesh): 15 s on 16 vCPUs (AMD EPYC).", "Our DFT code, r²SCAN single point with band energies (10 atoms, 5×5×5 k-mesh, bands at 4 k-points): 6 s on 4 vCPUs (AMD EPYC).", "Our DFT code, r²SCAN DFPT Γ-point phonons, permittivity and Born charges with their ground state (10 atoms, 4×4×4 k-mesh, further k-points of its own for the field's response): 40 s on 4 vCPUs (Intel Xeon).", "pydefect, finite-size charge corrections, 22 runs: 2 to 3 s each on 4 vCPUs, summing to 49 s.", "Its runs, timed or not, include those on the perfect crystal, and the semilocal search for the defect's structures."]}}